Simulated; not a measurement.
{"film": "amorphous In–Ga oxide (In:Ga = 3:1)", "atoms_in_a_cell": {"In": 54, "Ga": 18, "O": 108}, "method": "Plane-wave PAW calculations in our DFT code, on periodic amorphous cells of about 72 metal atoms, which a learned potential quenched and r²SCAN relaxed. The other methods are single points there, and the nuclei are at rest. DD-PBE0 has 1/ε∞ of exact exchange, and HISS is a double range-separated hybrid. DD-RSH-CAM has Thomas and Fermi's range here, counting the d shells, which isn't fitted to ε(q) as the published method's is. In the gaps that share is 0.255 and that range 1.28 Å⁻¹, while for ε∞ DD-PBE0's share is 1.11 over r²SCAN's ε∞ of the cell. The structures are from the one k-point (¼, ¼, ¼), and the levels and masses from a 2×2×2 mesh that includes Γ. Permittivities are by perturbation theory, with the field on a shifted 2×2×2 mesh. The middle of the smooth cutoff is at 540 eV, or 510 in the hybrids and 570 in TASK, and the ageing's trials were at 330.", "film's_making": "The film is modelled by 8 cubic, periodic and stoichiometric cells of 180 atoms, with no surface and no hydrogen of their own. A learned potential cooled each from a melt, at 10 K/ps from 1,900 to 700 K, at no pressure. r²SCAN relaxed the cells to zero pressure, though a cube keeps a shear stress of about 1 GPa, and aged them: it put a vacancy (neutral, and +2) or a proton at each O, or a hydride beside each metal atom, relaxed, undid that and relaxed again, and kept any form that was over 0.04 eV lower with no O–O or metal–metal bond. A wider search can still find lower ones. A sputtered or ALD film isn't made so, and its structure may differ.", "definitions": "The gap is from the highest filled level to the lowest empty one. The former is a localised tail state, so it isn't a Tauc gap. An edge's zero is the electrostatic potential within 0.5 Å of the O nuclei, less the free atom's, as a mean. It depends on the PAW datasets, so only changes between films in one method mean anything. Those aren't band offsets, since the zero moves with O's neighbours, as a core level does. The mass is the mean of three at the conduction band's minimum, with no carriers. The ions' part is harmonic and at fixed strain, and one soft mode can raise it greatly, so a film's is its cells' median. A metal atom is bonded to each O within 2.65 Å for In, 2.4 for Ga and 2.5 for Zn. The number of atoms that a state is spread over is the inverse of the sum of their shares' squares. Bragg strength is the mean of the three largest |⟨exp(ik·r)⟩|², and crystal-like atoms are counted by Steinhardt's q₆, each for the more ordered of the cations and the anions. A cell that passed 0.35 or 25% was dropped.", "known_errors": "In one cell of InGaZnO₄, Γ alone gave gaps within 0.05 eV (1.1%) of this mesh's in r²SCAN, TASK, HSE06, PBE0, DD-RSH-CAM and G₀W₀, and finer meshes raised r²SCAN's ε∞ by 0.4%. G₀W₀'s gap there, at Γ, was 21% wider from HSE06 than from r²SCAN. Before any ageing, eight cells of InGaZnO₄ that were three times as large had mean gaps at Γ 11 ± 4% narrower in r²SCAN and 7 ± 2% in HSE06 than eight of this size (with standard errors). So the gap isn't converged in size, probably since a larger cell holds a deeper tail state. In r²SCAN those cells were 1.3 ± 0.8% denser, and their mean bonds 0.1 to 0.2% longer. For ten cells drawn at random across the films, r²SCAN in VASP (at 600 eV, with its own PAW datasets) gave gaps at Γ 1.2 to 2.7% narrower than our DFT code's, and pressures of 0.8 to 1.1 GPa, which our DFT code's stiffnesses turn into 0.8 to 1.2% more volume. With harder datasets, at 750 eV and Γ alone, one of them had −0.6 GPa.", "lab_check": "Against measured films, r²SCAN's densities of InGaZnO₄, In₂O₃ and Ga₂O₃ were 2.3% off and the peaks of six bond lengths 0.9% (root mean squares), within our bars of 5 and 2%. Ten measured gaps, of eight compositions from In:Ga:Zn 1:0:1 to Ga₂O₃, were compared with the nearest of ours. On average HSE06's were 21% too narrow, which misses our bar of 15%, r²SCAN's 56%, TASK's 25% and those of G₀W₀ on r²SCAN 6%, while HISS's were 8% too wide, DD-PBE0's 9% and DD-RSH-CAM's 34%. A measured gap is an extrapolated onset, which leaves out the tail states that set these. HSE06's changes with composition were off by 18% of the measured changes (0.14 eV), within our bar of 50%. With no bar set, for InGaZnO₄ and Ga₂O₃ the root of DD-PBE0's ε∞ was 3 to 5% under the refractive index at 620 to 980 nm, and that ε∞ with the ions' part was 1 and 10% over the static permittivity. The masses and edges weren't checked.", "cell": 4, "structure_in_r²SCAN": {"cube's_side_Å": 13.2629, "positions_Å": ["In 10.752 8.803 4.816", "In 12.121 2.359 4.213", "In 7.362 4.787 1.120", "In 1.245 7.641 13.044", "In 10.344 2.200 11.354", "In 12.866 4.911 11.478", "In 3.076 10.405 7.544", "In 4.986 0.092 9.047", "In 7.905 2.188 3.871", "In 4.015 6.066 1.481", "In 2.587 10.789 1.136", "In 1.441 3.148 6.116", "In 11.990 5.055 1.170", "In 5.249 12.927 2.585", "In 7.101 12.741 5.949", "In 2.407 2.515 10.034", "In 12.336 12.286 6.718", "In 8.861 7.181 6.786", "In 6.206 6.122 9.976", "In 12.222 5.825 5.466", "In 9.142 7.557 1.519", "In 1.704 1.276 2.358", "In 1.476 7.411 6.481", "In 9.579 5.107 3.590", "In 10.320 2.278 1.448", "In 8.974 10.038 12.742", "In 3.311 10.517 11.161", "In 11.410 7.968 11.970", "In 12.594 1.909 8.294", "In 10.950 12.028 9.880", "In 4.640 3.041 2.831", "In 7.685 2.992 8.900", "In 8.123 10.680 2.642", "In 5.728 2.475 11.473", "In 0.986 12.155 9.519", "In 9.340 5.280 11.551", "In 5.123 7.797 6.993", "In 4.549 4.107 8.371", "In 11.181 10.186 1.975", "In 3.017 0.263 12.409", "In 9.901 3.999 6.650", "In 7.647 12.904 10.722", "In 0.584 7.870 2.754", "In 13.052 10.931 12.467", "In 0.046 1.294 11.856", "In 4.754 1.992 6.169", "In 5.679 11.743 12.883", "In 1.167 8.206 9.936", "In 2.679 12.007 4.105", "In 1.425 4.637 2.789", "In 5.629 9.183 1.642", "In 10.477 12.735 13.163", "In 11.452 9.372 7.945", "In 6.531 7.192 4.048", "Ga 6.047 10.016 9.409", "Ga 10.036 12.933 4.105", "Ga 7.275 1.500 0.527", "Ga 13.007 12.269 2.971", "Ga 0.296 9.795 5.216", "Ga 6.960 4.554 6.121", "Ga 3.514 8.730 4.115", "Ga 3.046 5.607 11.249", "Ga 9.677 0.658 7.026", "Ga 8.537 10.514 7.540", "Ga 8.838 8.213 9.762", "Ga 3.938 5.323 5.216", "Ga 5.938 10.332 5.021", "Ga 4.576 8.197 12.136", "Ga 11.565 6.364 8.926", "Ga 1.247 5.093 8.483", "Ga 2.135 3.356 13.242", "Ga 2.431 0.039 7.073", "O 2.909 4.612 9.665", "O 11.521 1.289 12.999", "O 5.774 2.576 4.467", "O 6.042 4.026 10.016", "O 10.643 8.763 0.502", "O 12.440 9.236 3.509", "O 3.708 2.246 11.851", "O 12.548 7.978 9.019", "O 4.667 9.351 8.325", "O 2.015 6.703 1.604", "O 8.346 3.997 5.004", "O 8.099 6.554 10.311", "O 7.494 11.236 11.938", "O 12.943 5.128 9.412", "O 0.565 11.621 4.686", "O 10.938 0.192 5.647", "O 8.933 3.484 10.554", "O 4.356 10.004 0.123", "O 12.138 2.203 10.293", "O 12.677 7.830 5.883", "O 1.704 8.555 4.373", "O 9.617 9.172 3.090", "O 1.980 10.191 9.564", "O 3.550 10.324 3.031", "O 12.793 12.535 11.056", "O 10.025 7.556 8.509", "O 13.221 5.990 3.487", "O 5.601 12.069 4.469", "O 2.910 2.919 1.719", "O 12.330 11.717 0.998", "O 11.048 4.135 4.883", "O 1.072 3.333 11.610", "O 3.085 12.411 8.592", "O 12.671 2.422 6.293", "O 5.282 9.514 11.010", "O 11.916 10.320 6.071", "O 11.276 11.773 3.410", "O 2.721 1.468 6.049", "O 1.528 12.253 2.284", "O 11.189 0.253 8.234", "O 11.024 4.073 12.548", "O 11.054 6.222 10.776", "O 8.536 6.042 0.011", "O 6.941 10.674 6.506", "O 13.214 8.986 11.666", "O 8.645 3.525 2.255", "O 9.865 10.438 8.942", "O 1.200 3.100 8.317", "O 6.431 0.531 12.456", "O 7.864 6.312 2.771", "O 3.586 3.966 6.426", "O 9.528 8.617 11.355", "O 9.969 1.364 3.340", "O 7.720 9.065 0.988", "O 5.197 7.452 0.424", "O 5.340 6.070 8.118", "O 10.053 6.759 5.059", "O 8.436 12.069 4.149", "O 1.382 9.501 6.797", "O 6.643 9.347 3.598", "O 4.628 7.632 3.077", "O 13.030 0.844 3.058", "O 1.493 1.363 0.182", "O 6.972 7.696 6.021", "O 8.284 1.161 5.646", "O 5.482 4.666 1.857", "O 12.546 11.145 8.640", "O 7.531 9.096 8.790", "O 4.354 12.361 11.181", "O 0.664 0.101 7.698", "O 6.348 11.375 1.644", "O 6.951 3.168 13.027", "O 5.775 5.457 5.072", "O 10.802 11.069 11.904", "O 4.049 12.665 0.791", "O 3.380 4.854 3.544", "O 1.924 6.892 8.466", "O 9.471 11.368 1.127", "O 6.705 1.338 9.860", "O 0.665 4.190 0.909", "O 8.662 12.427 7.447", "O 3.477 6.992 5.810", "O 6.251 3.271 7.261", "O 1.715 0.630 10.626", "O 2.996 11.872 6.080", "O 9.045 1.116 0.329", "O 0.904 5.266 6.511", "O 6.500 1.379 2.206", "O 12.619 6.536 13.062", "O 4.573 6.639 11.065", "O 9.443 2.379 7.844", "O 4.050 2.036 8.803", "O 3.256 4.888 12.930", "O 1.358 6.390 11.283", "O 1.000 9.270 1.132", "O 1.885 11.482 12.471", "O 9.529 9.233 6.503", "O 5.493 0.302 7.023", "O 10.602 6.201 2.165", "O 11.639 3.434 2.393", "O 3.510 0.627 3.390", "O 2.748 8.544 11.777", "O 4.452 9.389 5.580", "O 8.218 5.198 7.370", "O 11.219 5.433 7.351", "O 9.650 0.184 10.936", "O 6.417 11.807 9.334", "O 0.989 3.031 4.044"], "greatest_shear_stress_from_being_held_cubic_GPa": 0.9}, "network_in_r²SCAN": {"percent_of_atoms_by_their_number_of_bonds": {"In": {"4": 2, "5": 37, "6": 61}, "Ga": {"4": 56, "5": 33, "6": 11}, "O": {"3": 45, "4": 54, "5": 1}}, "bonds'_quartiles_Å": {"In–O": [2.11, 2.17, 2.237], "Ga–O": [1.852, 1.876, 1.928]}, "percent_of_linked_polyhedra_that_share": {"a corner": 72, "an edge": 27, "a face": 1}, "radius_of_a_cell's_widest_void_to_the_nuclei_Å": 2.5, "Bragg_strength": 0.25, "percent_of_crystal-like_atoms": 7, "mean_Bader_charges_e": {"In": 1.94, "Ga": 1.95, "O": -1.3}}, "edge_states_in_HSE06": {"highest_filled": {"atoms_that_it_is_spread_over": 8, "percent_on": {"In": 5, "Ga": 1, "O": 93}}, "lowest_empty": {"atoms_that_it_is_spread_over": 163, "percent_on": {"In": 40, "Ga": 7, "O": 52}}}, "warnings_on_these_values": ["permittivities: soft_polar_mode"], "values": {"gap, in eV": {"r²SCAN": 1.3, "TASK": 2.24, "HSE06": 2.25, "HISS": 3.19, "DD-PBE0": 2.99, "DD-RSH-CAM": 3.67, "G₀W₀ on r²SCAN": 2.56}, "valence edge against a reference at the O atoms, in eV": {"r²SCAN": -10.46, "TASK": -11.0, "HSE06": -11.16, "HISS": -12.19, "DD-PBE0": -11.61, "DD-RSH-CAM": -12.31}, "conduction edge against a reference at the O atoms, in eV": {"r²SCAN": -9.16, "TASK": -8.77, "HSE06": -8.91, "HISS": -9.0, "DD-PBE0": -8.62, "DD-RSH-CAM": -8.64}, "electron's effective mass, in m₀": {"r²SCAN": 0.204, "TASK": 0.254, "HSE06": 0.226}, "optical permittivity ε∞": {"r²SCAN": 4.32, "DD-PBE0": 3.94}, "ions' part of the static permittivity": {"r²SCAN": 11.2}, "density, in g/cm³": {"r²SCAN": 6.54}, "mean In–O bond, in Å": {"r²SCAN": 2.187}, "mean Ga–O bond, in Å": {"r²SCAN": 1.913}, "mean number of bonds of In": {"r²SCAN": 5.59}, "mean number of bonds of Ga": {"r²SCAN": 4.56}, "mean number of bonds of O": {"r²SCAN": 3.56}}, "ageing_in_r²SCAN": {"trials": 401, "of_which_lowered_the_cell": 2, "lower_forms_taken": 1, "each_cell's_fall_in_energy_eV": [0.08], "like_trials_afterwards_at_random_sites": 24, "falls_of_over_0.04_eV_in_those": []}, "note_on_the_runs": "A run of the ageing, or of its test, holds dozens to hundreds of relaxations, of which only the longest gives the steps and atoms below. A figure in a warning there is one run's.", "run_times": ["anneals by molecular dynamics, and relaxations with a learned potential, and not DFT, 7 runs (180 atoms): 164 to 1,114 s each on one shared H100.", "r²SCAN relaxation of the atoms and the volume, in our DFT code (180 atoms): 56 s on 16 vCPUs (AMD EPYC).", "r²SCAN relaxations that age the cell, in our DFT code, 2 runs (179 to 181 atoms): 165 to 1,208 s each on one H200.", "r²SCAN relaxation of the atoms and the volume, in our DFT code (180 atoms): 11 s on one H200.", "permittivities by perturbation theory, in r²SCAN and then DD-PBE0, in our DFT code (180 atoms): 194 s on one H200.", "single points in r²SCAN, TASK, HSE06, HISS, DD-PBE0, DD-RSH-CAM, with the search for lower states, in our DFT code (180 atoms): 234 s on one H200.", "G₀W₀ on r²SCAN, in our DFT code (180 atoms): 46 s on one H200.", "effective masses by perturbation theory, in r²SCAN, TASK and HSE06, in our DFT code (180 atoms): 23 s on one H200.", "r²SCAN relaxations that test the cell's ageing, in our DFT code (179 atoms): 88 s on one H200."]}